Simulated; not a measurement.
{"formula": "Ba4AlSi3", "space_group": "Pmm2", "property": "magnetic ground state among collinear orders", "method": {"name": "r²SCAN", "program": "dft", "known_error": "On metals with no moment on V to Ni or in an f shell in our tests, it told rightly whether a magnet has a net moment or is an antiferromagnet in 4 of 7, gave moments to 7 of 18 that have no magnetic order, and made weak magnets' moments several times too large. Its competing phases and elements may have used any of our builds. Put on one zero, their energies agreed within 0.13 meV per atom in nine of ten, but about one magnetic run in fifty ended in another state."}, "notes": ["The moments are spins alone, and a site's is that within a sphere whose radius is about 0.4 of its atom's shortest bond.", "A label such as Ba2 counts that element's sites, in the structure's order."], "caution": "Some of these results are doubtful; see the notes after them.", "structure": {"cell": {"a": 4.244, "b": 5.069, "c": 12.359}, "sites": [["Ba", "1a", 0, 0, 0], ["Ba", "1b", 0, 0.5, 0.4823], ["Ba", "1c", 0.5, 0, 0.2677], ["Ba", "1d", 0.5, 0.5, 0.7732], ["Al", "1a", 0, 0, 0.6812], ["Si", "1b", 0, 0.5, 0.1891], ["Si", "1c", 0.5, 0, 0.5655], ["Si", "1d", 0.5, 0.5, 0.0777]], "relaxed_in": "r²SCAN", "starting_structure": "a calculated one from the Alexandria database"}, "values": {"magnetic_order": "ferromagnetic", "kind_of_order_is_decided_in_this_method": false, "net_moment_μB_per_formula_unit": 0.7, "magnetisation_T": 0.031, "site_moments_μB": {"Ba2": 0.05, "Ba4": 0.1, "Al": 0.07}, "spin_polarisation_at_fermi_level_percent": -34, "list_of_orders": [{"order": "parallel spins", "energy_meV_per_magnetic_atom": 0}, {"order": "no moments", "energy_meV_per_magnetic_atom": 6.0}]}, "ground_state": {"method": "r²SCAN", "program": "dft", "energy_above_hull_meV_per_atom": 26}, "notes_on_the_results": {"notes": ["By their coarse meshes of k-points, the list's energies can be several meV off.", "The polarisation is averaged over about 0.1 eV, and is negative since it favours the minority spin.", "The magnetic order is undecided, since no order with opposed spins was tried. The values are for parallel spins. DFT often gives a metal weak moments that the real one lacks, so this one's may not be real.", "This is the lowest state found from two collinear starts. The list's distances and energies, per magnetic atom, are from rougher runs with fewer k-points, on the structure relaxed from parallel spins. With the two compared states relaxed and with the full k-points, the best other state lies 5.4 meV per magnetic atom higher. The atoms that count as magnetic here are half of the Ba and all of the Al."]}}